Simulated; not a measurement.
{"formula": "BaIn2Sn6", "space_group": "Immm", "property": "Mössbauer parameters", "of": {"nucleus": "119Sn"}, "method": {"name": "r²SCAN", "program": "dft", "known_error": "In our tests its isomer shifts missed 27 measured ones by 0.12 mm/s on average, and its splittings were typically a quarter off, and too large for tin(II)."}, "notes": ["The parameters are for atoms at rest. Velocities are for the γ ray of 23.87 keV. The splitting has the sign of eQVzz, for the excited level's tabulated quadrupole moment Q of −132 mb (Stone, IAEA, INDC(NDS)-0833, 2021). A site's number counts its element's sites in the structure's order.", "The isomer shift is against CaSnO₃ or SnO₂, from the density at the nucleus by a straight line that is fitted to the measured shifts of 27 sites. How well it ranks similar crystals hasn't been tested.", "Spin–orbit coupling is left out, which can move the gradients at and beside In and Sn. In our tests it moved some heavy elements' by next to nothing, and Bi's in Bi₂Se₃ by over half.", "The remaining notes are on the crystal's structure and ground state.", "r²SCAN puts grey tin, the reference for Sn, about 0.1 eV per atom too far below white tin, the metal (against the real difference in Mehl et al., arXiv:2010.07168). So a metal's formation energy can be about 0.1 eV too high for each Sn atom, as our fit to measured intermetallics also finds, with a wide scatter. That changes its energy above the hull only where elemental Sn is a competing phase."], "structure": {"cell": {"a": 4.8, "b": 7.871, "c": 15.32}, "sites": [["Ba", "2a", 0, 0, 0], ["In", "4j", 0.5, 0, 0.391], ["Sn", "4h", 0, 0.1826, 0.5], ["Sn", "8l", 0, 0.3077, 0.3007]], "relaxed_in": "r²SCAN", "starting_structure": "a calculated one from the Alexandria database"}, "values": {"sites": {"Sn1": {"isomer_shift_mm_per_s": 2.48, "quadrupole_splitting_mm_per_s": -0.83, "Vzz_1e21_V_per_m2": 9.63, "asymmetry": 0.46, "Vzz_axis": "along c"}, "Sn2": {"isomer_shift_mm_per_s": 2.59, "quadrupole_splitting_mm_per_s": -0.46, "Vzz_1e21_V_per_m2": 5.5, "asymmetry": 0.22, "Vzz_axis": "towards a neighbouring In"}}, "mean_isomer_shift_mm_per_s": 2.55}, "ground_state": {"method": "r²SCAN", "program": "dft", "energy_above_hull_meV_per_atom": 158, "magnetic_order": "none"}, "notes_on_the_results": {"notes": ["By Löwdin's projections, Sn1's valence shell holds 1.47 s and 2.59 p electrons, of which the p orbital along the axis of Vzz holds 0.82 electrons, and the two across it 0.89 each on average; Sn2's valence shell holds 1.56 s and 2.45 p electrons, of which the p orbital along the axis of Vzz holds 0.78 electrons, and the two across it 0.83 each on average. These counts move charge from anions to cations, so they compare only between sites with like neighbours, and to about 0.03 electron. In our tests an imbalance of under 0.2 electron followed the gradient poorly. In a few test crystals an s electron was worth about +3.6 mm/s of shift, and a p electron −0.4."]}, "run_times": {"this_property": ["r²SCAN single point with electric field gradients, 2 runs (9 atoms): 19 s (648 k-points) and 26 s (1,536 k-points) on 16 vCPUs.", "r²SCAN single point (9 atoms, 320 k-points): 76 s on 4 vCPUs (Intel Xeon).", "Together these used 17 vCPU-minutes."]}}